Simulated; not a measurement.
{"formula": "Ca3In2Sb4", "space_group": "Pnnm", "property": "Mössbauer parameters", "of": {"nucleus": "121Sb"}, "method": {"name": "r²SCAN+rVV10", "program": "dft", "known_error": "In our tests its isomer shifts missed 16 measured ones by 0.5 mm/s on average, and its quadrupole couplings missed 83 measured ones of various elements, three of them Sb's, by 10% in the median."}, "notes": ["The parameters are for atoms at rest. Velocities are for the γ ray of 37.13 keV. The coupling is eQVzz, for the ground level's tabulated quadrupole moment Q of −543 mb (Stone, IAEA, INDC(NDS)-0833, 2021). A site's number counts its element's sites in the structure's order.", "The isomer shift is against InSb, from the density at the nucleus by a straight line that is fitted to the measured shifts of 16 sites. In our tests that line put InSb itself at +0.47 mm/s, and not at zero. How well it ranks similar crystals hasn't been tested.", "Spin–orbit coupling is left out, which can move the gradients at and beside In and Sb. In our tests it moved some heavy elements' by next to nothing, and Bi's in Bi₂Se₃ by over half.", "The remaining notes are on the crystal's structure and ground state.", "The ground state's two gaps alone don't show whether spin–orbit coupling has inverted the bands.", "With spin–orbit coupling a gap in r²SCAN+rVV10 is usually too narrow, unless the bands are inverted, so it needn't be nearer the real one than the gap without."], "caution": "The crystal's structure or ground state is in some doubt; see the notes after the results.", "structure": {"cell": {"a": 6.951, "b": 17.062, "c": 4.649}, "sites": [["Ca", "2a", 0, 0, 0], ["Ca", "4g", 0.2825, 0.1939, 0], ["In", "4g", 0.1443, 0.41, 0], ["Sb", "4g", 0.2207, 0.8251, 0], ["Sb", "4g", 0.2601, 0.5711, 0]], "relaxed_in": "r²SCAN+rVV10", "starting_structure": "a calculated one from the Alexandria database"}, "values": {"sites": {"Sb1": {"isomer_shift_mm_per_s": 0.71, "quadrupole_coupling_mm_per_s": 8.65, "Vzz_1e21_V_per_m2": -19.7, "asymmetry": 0.7, "Vzz_axis": "at 87° to its shortest bond (to In)"}, "Sb2": {"isomer_shift_mm_per_s": 0.57, "quadrupole_coupling_mm_per_s": 11.4, "Vzz_1e21_V_per_m2": -26.0, "asymmetry": 0.33, "Vzz_axis": "along c"}}, "mean_isomer_shift_mm_per_s": 0.64}, "ground_state": {"method": "r²SCAN+rVV10", "program": "dft", "energy_above_hull_meV_per_atom": 4, "magnetic_order": "none"}, "notes_on_the_results": {"notes": ["By Löwdin's projections, Sb1's valence shell holds 1.56 s and 3.94 p electrons, of which the p orbital along the axis of Vzz holds 1.49 electrons, and the two across it 1.23 each on average; Sb2's valence shell holds 1.54 s and 3.89 p electrons, of which the p orbital along the axis of Vzz holds 1.50 electrons, and the two across it 1.19 each on average. These counts move charge from anions to cations, so they compare only between sites with like neighbours, and to about 0.03 electron. In our tests such counts followed large changes of a gradient, but not always those of about 10%. In a few test crystals an s electron was worth about −19 mm/s of shift, and a p electron +1.", "The remaining notes are on the crystal's structure and ground state.", "In r²SCAN+rVV10, a gap as narrow as this crystal's is often half the real one, or less."]}, "run_times": {"this_property": ["r²SCAN+rVV10 single point with electric field gradients (18 atoms, 80 k-points): 14 s on 16 vCPUs (AMD EPYC).", "r²SCAN+rVV10 single point (18 atoms, 80 k-points): 23 s on 16 vCPUs (AMD EPYC).", "Together these used 9.9 vCPU-minutes."]}}